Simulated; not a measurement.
{"fragment": "Ru", "formula": "Ru", "covered_by": "Si*, 14 in the cell, or 14.4 a nm²", "face": "CsCl-type RuSi(110)", "about": "Part of a network of reactions for the thermal atomic layer deposition of RuSi on itself. The slab was cut from the crystal at rev-vdW-DF2's lattice (a = 2.931 Å), and is 6.3 Å thick, with its lowest 50% of atoms held and Ru and Si outermost. In rev-vdW-DF2 it had the lowest surface energy of 8 endings of 5 low-index faces that aren't polar, each in its smallest cell, at chemical potentials midway between those of the film's equilibria with its two neighbouring solids. In rev-vdW-DF2's tests of this slab with Cl, CO and an adatom, a finer k-mesh than the energies' moved an energy of adsorption by up to 0.03 eV (1.5%), a wider cell (where the site was the same) by 0.02 eV (1.1%), and more held layers by 0.04 eV (2.2%), where the percentages are of those energies' mean size. The film is taken to be this form of the crystal, though it may grow in another, or be amorphous.", "method": "Plane-wave PAW DFT in our DFT code. rev-vdW-DF2 made the structures and vibrations, from starts that learned potentials proposed, and r²SCAN+rVV10, optB88-vdW and RPBE are single points on those structures. optB88-vdW is close kin to rev-vdW-DF2, so their agreement shows little. RPBE has no dispersion, so it binds large fragments too weakly, to the slab and to each other. A star marks what is adsorbed. Energies are electronic, with no zero-point energy unless they say so. PET-MAD ran with D3 dispersion. The slab is Ru32Si32, with its lowest 32 atoms held, in a cell of 0.97 nm² by 22.5 Å, with a dipole correction. Its k-mesh is 2×2 shifted for structures and 3×3 for energies, which are extrapolated from a Gaussian smearing of 0.2 eV. Each energy had a search for lower electronic states. rev-vdW-DF2's also tested for a magnet, and the other methods have spin only where it found one. In a bond or a structure the slab's atoms are marked (s) and the layer's (l), and z is from the slab's highest atom under the layer alone. Atoms count as bonded within 1.22 times the sum of their covalent radii plus 0.1 Å, and hollows of different stacking aren't told apart. Wavenumbers are with the slab held still, so by the reduced mass the stretch of a bond to one of its atoms is too low, by up to about half where that atom is much the lighter. The layer is held still too, so the stretch of a heavy atom's bond to one of its light atoms can be several times too low. The layer serves as the surface. Its atoms stay near their places in the lowest arrangement found in which all touch the slab, and none of the slab's moves by over about 1.8 Å. Each energy is taken against that layer alone. Whatever the equation names is added to the whole layer. Whether such a layer would form, or last at a process's temperature, isn't tested here.", "the_layer_alone_in_rev-vdW-DF2": {"copies_by_their_bonds": {"Si to 1 Ru and 1 Si": 10, "Si to 2 Ru and 1 Si": 4}, "contacts_of_bonding_length_between_copies": {"Si–Si": 22}}, "known_errors": ["Against 9 binding energies of H, O and small molecules on Ru, Rh and Ir, derived from measurements, the mean absolute error was 0.33 eV (29% of the mean size) in rev-vdW-DF2, 0.49 (43%) in r²SCAN+rVV10, 0.33 (29%) in optB88-vdW and 0.29 (25%) in RPBE. In rev-vdW-DF2, all of them were too strong. RPBE's error is mostly that of NH₃ and two alkanes, which it binds too weakly or not at all. In rev-vdW-DF2, 7 differences between them of over 0.2 eV (0.61 on average) were 25% off, and 100% had the right sign. So rev-vdW-DF2 missed our pass mark (0.2 eV and 25%, with differences under 50% off and 85% right in sign). Trends between faces are barely tested. No measured case had a halogen, a precursor or a large ligand, or was on Mo or a compound.", "That check is of clean faces. Among spectators only two values were checked, water's binding among O on Ru and CO's barrier to burning among O on Rh (with 0.44 of a layer, against the measured 0.5), and the mean absolute error was 0.18 eV (20% of the mean size) in rev-vdW-DF2, 0.33 (37%) in r²SCAN+rVV10, 0.18 (21%) in optB88-vdW and 0.27 (30%) in RPBE. These are too few for a pass.", "A lower arrangement may exist. A fragment that is no step's reactant has seldom had such a start.", "Of 161 random states and tops on covered faces, a search twice as long from another seed found one lower by over 0.1 eV for 29 (18%), by 1.12 eV at most, and only a higher one for 25. It found one for 1 of the 2 that had none.", "In 14 random cases with no spin in the narrower cells, VASP's r²SCAN+rVV10 gave the saddles' heights over their two ends within 0.008 eV of this program's on average (1.0% of their mean size), and 0.04 eV at worst."], "search": "The learned potential PET-MAD relaxed 32 starts. Another learned potential relaxed the lowest again, with more starts. DFT relaxed 2 of the proposed structures.", "reaction": "Ru(solid) → Ru*", "its_energy_eV": {"covered": {"rev-vdW-DF2": -0.45, "r²SCAN+rVV10": -0.58, "optB88-vdW": -0.39, "RPBE": -0.52, "range": "0.19 eV, 39% of their mean size (0.19 eV without RPBE)", "signs": "agree"}, "clean": {"rev-vdW-DF2": 1.86, "r²SCAN+rVV10": 1.65, "optB88-vdW": 1.77, "RPBE": 1.63}}, "rise_from_the_clean_face_eV": {"rev-vdW-DF2": -2.3, "r²SCAN+rVV10": -2.23, "optB88-vdW": -2.16, "RPBE": -2.15, "range": "0.15 eV, 7% of their mean size (0.14 eV without RPBE)", "signs": "agree"}, "in_rev-vdW-DF2": {"bonded": "Ru to 2 Ru and 6 Si", "bonded_on_the_clean_face": "Ru to 2 Ru and 2 Si", "bonds_to_the_slab_Å": {"Ru1–Si(l)": [2.32, 2.34, 2.39, 2.44, 2.44], "Ru1–Si(s)": [2.41], "Ru1–Ru(s)": [2.89, 2.99]}, "bader_charge_e": -0.85, "work_function_eV": {"the_layer_alone": 4.31, "with_it": 4.44}, "wavenumbers_cm-1": "169 216 238", "structure_Å": "Ru1 0.00 0.00 2.24; Si(s) -0.61 0.59 -0.02; Ru(s) 1.92 0.69 0.05; Ru(s) 0.32 -1.75 -0.04; Si(l) -2.30 -0.77 2.39; Si(l) 1.47 1.88 2.42; Si(l) 0.15 -2.43 2.38; Si(l) -1.72 1.57 1.98; Si(l) 2.12 -0.91 1.99"}, "run_times": ["a search for a fragment's layers with the learned potential PET-MAD (84 atoms): 1,604 s on 16 vCPUs (AMD EPYC).", "anneals by molecular dynamics, and relaxations with a learned potential, and not DFT (78 atoms): 102 s on one shared H100.", "relaxations with a learned potential, and not DFT, 2 runs (78 to 79 atoms): 2 to 5 s each on one shared H100.", "rev-vdW-DF2 relaxation of a slab in our DFT code, 7 runs (78 to 79 atoms): 53 to 266 s each on 16 vCPUs (AMD EPYC, Intel Xeon).", "rev-vdW-DF2 single point on a slab in our DFT code, with a search for lower electronic states, 3 runs (78 to 79 atoms): 16 to 238 s each on 16 vCPUs (AMD EPYC).", "a search for a fragment's poses with the learned potential PET-MAD (79 atoms): 158 s on 16 vCPUs (Intel Xeon).", "r²SCAN+rVV10 single point on a slab in our DFT code, with a search for lower electronic states, 2 runs (78 to 79 atoms): 140 to 274 s each on 16 vCPUs (AMD EPYC, Intel Xeon).", "optB88-vdW single point on a slab in our DFT code, with a search for lower electronic states, 2 runs (78 to 79 atoms): 36 to 99 s each on 16 vCPUs (AMD EPYC, Intel Xeon).", "RPBE single point on a slab in our DFT code, with a search for lower electronic states, 2 runs (78 to 79 atoms): 20 to 33 s each on 16 vCPUs (AMD EPYC).", "rev-vdW-DF2 force constants of an adsorbate by finite differences in our DFT code (79 atoms): 98 s on 16 vCPUs (AMD EPYC)."]}